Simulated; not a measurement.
{"formula": "K2CaPu3O12", "space_group": "P-1", "property": "relaxed structure and formation energy", "method": {"name": "r²SCAN+U (U = 1 eV on Pu)", "program": "dft", "known_error": "On 18 oxides and halides of Np and Pu in our tests, each left out of the fit of its elements' energies, it missed measured formation enthalpies by 0.04 eV per atom on average, but, partly against estimated enthalpies, it put some halides 0.05 to 0.27 too low."}, "notes": ["DFT took every step of the relaxation. No distortion of lower symmetry was looked for, except any that an order of spins or orbitals brings, so the crystal may be unstable against one.", "The values with spin–orbit coupling rest on a further run, with no atom moved and the spins started along c. All the others leave it out.", "The hull is built from a list of measured and predicted phases of these elements, in the same method. Most of those were relaxed by a learned potential and then loosely by DFT, which in a few left the potential's cell as it was.", "The energies of the metals with a U, and of O₂, F₂ and Cl₂, each have a shift that is fitted to measured formation enthalpies.", "The density takes Pu's mass number as 244.", "A label such as Pu1 counts that element's sites, in the structure's order.", "The crystal's structure is within 0.1 Å of space group C2/m.", "The formation energy is relative to bcc K, fcc Ca, Pu's fitted energy and O₂'s fitted energy.", "Our list of phases has no other structure of this formula, so none was compared.", "The moments on plutonium are the spins alone, without the orbital moment, which opposes the spin and is usually as large or larger. The real moments on plutonium, and their order, may be quite different, or they may vanish.", "Plutonium has no stable isotope, so this crystal is radioactive.", "Its gap is called direct or indirect in the zone of the magnetic cell, which is twice as large as the crystal's primitive cell and folds its bands.", "The formation energy isn't corrected for spin–orbit coupling.", "In our tests on NpO₂ and PuO₂, the gap in r²SCAN+U was 0.9 to 1.4 eV too narrow (against the measured gaps in McCleskey et al., J. Appl. Phys. 113, 013515, 2013).", "With spin–orbit coupling a gap in r²SCAN+U is usually too narrow, so it needn't be nearer the real one than the gap without.", "r²SCAN+U can choose the wrong magnetic order, or give one to a crystal that really has none.", "With a U, an order of the f orbitals can distort a crystal far more than it really does."], "caution": "Some of these results are doubtful; see the notes after them.", "structure": {"cell": {"a": 7.004, "b": 7.017, "c": 7.184, "alpha": 66.77, "beta": 66.84, "gamma": 68.02}, "sites": [["K", "2i", 0.4101, 0.4108, 0.3058], ["Ca", "1a", 0, 0, 0], ["Pu", "1b", 0, 0, 0.5], ["Pu", "1c", 0, 0.5, 0], ["Pu", "1d", 0.5, 0, 0], ["O", "2i", 0.0117, 0.3815, 0.8103], ["O", "2i", 0.1216, 0.7551, 0.7717], ["O", "2i", 0.154, 0.1605, 0.4783], ["O", "2i", 0.245, 0.8802, 0.2245], ["O", "2i", 0.3236, 0.3247, 0.9944], ["O", "2i", 0.3837, 0.013, 0.8077]], "relaxed_in": "r²SCAN+U (U = 1 eV on Pu)", "before_relaxation": {"source": "a calculated one from the Alexandria database", "space_group": "R-3m", "cell": {"a": 8.03, "c": 17.96}, "sites": [["K", "6c", 0, 0, 0.3576], ["Ca", "3a", 0, 0, 0], ["Pu", "9d", 0.5, 0, 0.5], ["O", "18h", 0.1252, 0.8748, 0.1779], ["O", "18h", 0.15, 0.85, 0.9375]]}}, "values": {"formation_energy_eV_per_atom": -2.523, "energy_above_hull_meV_per_atom": 61, "band_gap_eV": 1.58, "gap_is_direct": false, "least_direct_gap_eV": 1.65, "density_g_per_cm3": 6.01, "volume_Å3_per_atom": 16.0, "magnetic_order": "antiferromagnetic", "kind_of_order_is_decided_in_this_method": false, "net_moment_μB_per_formula_unit": 0.0, "band_gap_with_spin_orbit_eV": 1.16, "dimensions_of_bonding": 3, "is_polar": false, "nearest_neighbours_Å": {"Pu–O": 1.76, "Ca–O": 2.5, "K–O": 2.59}, "neighbours": {"K": "9 O (7 at 2.59 to 3.06 and 2 at 3.57 to 3.58 Å) [2 more O at 4.13 to 4.18 Å]", "Ca": "8 O (2 at 2.50, 4 at 2.51 and 2 at 2.53 Å) [CaO₈ cube; 2 more O at 3.30 Å]", "Pu1": "6 O (2 at 1.76, 2 at 2.25 and 2 at 2.26 Å, the nearest two 180° apart) [PuO₆ octahedron, uneven bonds, angles 79 to 101°]", "Pu2 and Pu3": "6 O (2 at 1.82 and 4 at 2.07 to 2.14 Å, the nearest two 180° apart) [PuO₆ octahedron, uneven bonds, angles 85 to 95°]", "O1 and O6": "1 Pu at 1.82 Å, 1 Ca at 2.50 to 2.51 Å and 2 K (1 at 3.05 to 3.06 and 1 at 3.57 to 3.58 Å)", "O2 and O4": "2 Pu at 2.07 to 2.26 Å (129° apart), 1 Ca at 2.51 to 2.53 Å and 1 K at 2.94 to 2.95 Å", "O3": "1 Pu at 1.76 Å and 1 K at 2.59 Å", "O5": "2 Pu at 2.13 and 2.14 Å (133° apart) and 2 K at 2.80 and 2.85 Å"}, "shortest_distances_of_other_pairs_Å": {"Ca–Pu": 3.5, "K–K": 3.87, "Pu–Pu": 3.91, "K–Pu": 4.0}, "lowest_mixture_of_other_formulas": [{"formula": "K2Pu2O7", "space_group": "P-1", "share_of_atoms": 0.611, "formation_energy_eV_per_atom": -2.598, "structure_is_by_analogy": true}, {"formula": "Ca2Pu2O7", "space_group": "P-1", "share_of_atoms": 0.306, "formation_energy_eV_per_atom": -3.259, "structure_is_by_analogy": true}, {"formula": "O2", "share_of_atoms": 0.083}], "energy_above_that_mixture_meV_per_atom": 61}, "notes_on_the_results": {"notes": ["The crystal's relaxation began in space group R-3m with 18 atoms in the primitive cell, and didn't keep that symmetry.", "Through its 8 O, Ca shares edges with 6 Pu. Through its 6 O, each Pu shares edges with 2 Ca, and corners with 4 Pu (Pu–O–Pu 129 to 133°). That count leaves out K.", "Started from a learned potential's guess instead, DFT relaxes the crystal into another form, which isn't clearly lower.", "The magnetic order is undecided, since the lowest states are too close to rank with confidence.", "Occupations of the f shells' natural orbitals, out of 1 for each spin, with U = 1 eV on Pu: Pu1, majority 0.99, 0.97, 0.67, 0.33 × 2, 0.16, 0.11 and minority 0.60, 0.25 × 2, 0.14, 0.10, 0.05, 0.00; Pu3, majority 0.99, 0.64, 0.49, 0.38, 0.26, 0.25, 0.18 and minority 0.57, 0.30, 0.28, 0.21 × 2, 0.16, 0.00; Pu2, majority 0.99, 0.64, 0.49, 0.39, 0.26, 0.25, 0.17 and minority 0.57, 0.29, 0.28, 0.21, 0.20, 0.15, 0.00. These 5f orbitals are found without spin–orbit coupling, which would mix them, so the real states are combinations of them.", "The electrons with a U may settle in several states, and this is the lowest that a search found in this cell. The orbitals with a U have less symmetry than the starting structure, and the atoms were free to follow.", "Its band edges weren't searched for again with spin–orbit coupling, so its gap with that may be too wide."]}, "run_times": {"relaxation_and_ground_state": ["The learned potential PET-OMat, first guess at the structure, which DFT may not use (18 atoms): 9 s on 4 vCPUs (AMD EPYC).", "r²SCAN+U single point, 24 runs (18 atoms): from 41 s (3×3×3 k-mesh, light settings) to 8.7 min (3×3×3 k-mesh, spin-polarised) on 4 vCPUs, summing to 78 min.", "r²SCAN+U single point, 64 runs (spin-polarised): from 15 s (18 atoms, 3×3×3 k-mesh, light settings) to 40 min (36 atoms, 72 k-points) on 16 vCPUs, summing to 2.8 h.", "r²SCAN+U single point (36 atoms, 90 k-points, spin-polarised): 16 min on 32 vCPUs (Intel Xeon).", "r²SCAN+U search for the lowest filling of the orbitals, 6 runs (spin-polarised, light settings): from 68 s (18 atoms, 12 k-points) to 11 min (36 atoms, 4 k-points) on 4 vCPUs, summing to 23 min.", "r²SCAN+U relaxation, 11 runs (18 atoms, spin-polarised): from 3.1 min (5×5×5 k-mesh, 2 steps) to 20 min (4×4×4 k-mesh, 28 steps) on 16 vCPUs, summing to 96 min.", "r²SCAN+U relaxation, 5 runs (spin-polarised): from 5.1 min (18 atoms, 150 k-points, 2 steps) to 22 min (36 atoms, 90 k-points, 2 steps) on 32 vCPUs (Intel Xeon), summing to 62 min.", "r²SCAN+U relaxation, with its SCF unconverged, 8 runs (spin-polarised): from 81 s (18 atoms, 36 k-points) to 16 min (36 atoms, 72 k-points) on 16 vCPUs (Intel Xeon), summing to 39 min.", "r²SCAN+U single point with band energies, 3 runs (36 atoms, spin-polarised): from 54 s (12 k-points, bands at 12 k-points) to 5.1 min (72 k-points, bands at 14 k-points) on 16 vCPUs (Intel Xeon), summing to 9.8 min.", "r²SCAN+U+SOC single point with band energies (36 atoms, 12 k-points, bands at 12 k-points): 18 min on 16 vCPUs (Intel Xeon).", "Together these used 136 vCPU-hours."]}}